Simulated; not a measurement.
{"formula": "Nb3O", "space_group": "R-3c", "property": "optical response and colour of a metal", "method": {"name": "r²SCAN", "program": "dft", "known_error": "In our tests on 21 metals, its reflectance near 633 nm missed the measured one by 4 percentage points in the median, but by 19 to 28 in copper, TiN and AuAl₂, and in an earlier test by 38 in VN."}, "notes": ["The spectrum is that of independent particles, without local fields or spin–orbit coupling. The free electrons' damping isn't calculated, but taken as 0.1 eV. The transitions between bands are smeared by 0.1 eV, and their lifetimes, which would smooth peaks and dips, are left out.", "A reflectance is a flat surface's at normal incidence, and the colour is that of its mirror reflection in daylight. They and ε are means over polarisations. The film is free-standing and has that mean ε, and the sunlight is AM1.5G. The sphere is far smaller than the wavelength, and a value for a range is a mean over photon energy. The dip is the lowest clear local minimum from 390 to 750 nm, and its place is only rough.", "The lowest plasmon is taken as the first energy at which ε₁ rises through zero with an ε₂ under 2, or under 5 if that zero is sharp. The strongest peak of energy loss can lie far higher. Over 8 eV ε₁ often grazes zero, so the plasmon can be many eV wide, and another zero could have counted. Its energy hasn't been tested against measurement."], "values": {"unscreened_plasma_energy_of_free_electrons_eV": 3.45, "least_unscreened_plasma_energy_over_polarisations_eV": 2.98, "polarisation_of_plasmon_and_onset": "across c", "lowest_plasmon_eV": 20.27, "interband_onset_eV": null, "reflectance_percent": {"450 nm": 54, "550 nm": 56, "633 nm": 58, "650 nm": 57}, "permittivity_at_633_nm": {"ε1": 3.2, "ε2": 29}, "dip_in_reflectance": {"wavelength_nm": 420, "reflectance_percent": 53}, "interband_ε2": {"0.5 eV": 69, "0.75 eV": 54, "1 eV": 53, "1.25 eV": 34, "1.5 eV": 26, "2 eV": 28, "3 eV": 22, "5 eV": 10}, "colour_CIELAB": {"L*": 80, "a*": 1, "b*": 2, "C*": 2}, "sunlight_absorbed_by_an_opaque_piece_percent": 40, "daylight_through_a_10_nm_film_percent": 18, "width_of_hyperbolic_range_eV": 0.0, "absorption_of_a_small_sphere_in_water_um2_per_um3": {"400 to 700 nm": 10, "700 to 1350 nm": 4.3}, "mean_interband_ε2_from_800_to_2500_nm": 46}, "structure": {"cell": {"a": 5.242, "c": 15.012}, "sites": [["Nb", "18e", 0.3253, 0, 0.25], ["O", "6b", 0, 0, 0]], "relaxed_in": "r²SCAN", "starting_structure": "a calculated one from the Alexandria database"}, "ground_state": {"method": "r²SCAN", "program": "dft", "energy_above_hull_meV_per_atom": 142, "magnetic_order": "none"}, "notes_on_the_results": {"notes": ["The free electrons' plasma energy is 3.45 eV (3.7 across c and 3.0 along c). The plasmon is given for light polarised across c, where the crystal conducts best. That polarisation's ε₁ first rises through zero at 0.77 eV, but with an ε₂ of 50 that is too damped to count as a plasmon. The lowest zero that is sharp, or has little loss, is the plasmon at 20.27 eV.", "For light polarised across c, the ε₂ of the transitions between bands is already over 1 at 0.3 eV, the lowest energy that is looked at, so no onset is given. A clear window, in which it stays under 1 just above the plasmon, is looked for only where the plasmon lies under 5 eV.", "At 633 nm, by axis, ε is 5.0 + 26i across c and −0.60 + 35i along c. Depending on the polarisation, it reflects 55% across c and 62% along c, a contrast of 7 points.", "The absorption of a small sphere of it in water has no strong, clear peak between 0.5 and 5 eV, but rises to 49 μm² per μm³ by 5 eV. The sphere's plasmon needs ε₁ near −3.5 and a small ε₂.", "From 1.95 eV to 2.82 eV, ε₁ is negative for one polarisation and positive for another, and that is the widest of several such stretches. But to count as hyperbolic it has to be larger in size than ε₂ in both, and no such range is 0.05 eV wide. Within that stretch it comes nearest at 2.32 eV, where ε is 6.5 + 23i across c and −6.2 + 23i along c."]}, "run_times": {"this_property": ["r²SCAN single point with independent-particle optics (8 atoms, 675 k-points, 67 empty bands): 17 min on 4 vCPUs (AMD EPYC)."]}}